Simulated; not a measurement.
{"material": "amorphous Ga₆₂In₃₈ oxide", "nominal_atomic_percent": {"Ga": 24.8, "In": 15.2, "O": 60.0}, "how_its_cells_were_made": "The learned potential PET-MAD-S 1.6 cooled 6 melts of about 100 atoms (starting temperature 3200 to 3600 K) at 70 to 80 K/ps, with its pressure corrected to DFT's, to 45% of their starting temperature, and then to 300 K in a few ps. VASP, in r²SCAN+rVV10 without spin, then relaxed each glass's atoms and volume at 0 K. Springs kept the hot anions from pairing. So fast a quench leaves more disorder than a real glass has, and the composition may really crystallise or unmix.", "cell": "Number 2 of 6. One cell's values scatter about the glass's.", "atoms_in_the_cell": {"Ga": 25, "In": 15, "O": 60}, "structure": {"method": "A learned potential's quench, last relaxed in r²SCAN+rVV10 by our DFT code.", "cubic_cell_side_angstrom": 10.737, "positions_angstrom": {"Ga": [[3.79, 7.24, 9.55], [7.44, 8.53, 1.88], [8.33, 6.77, 10.11], [10.25, 7.97, 3.9], [4.81, 3.11, 0.21], [6.18, 2.47, 2.91], [10.35, 10.34, 1.71], [6.99, 9.11, 9.13], [4.76, 9.52, 0.56], [8.65, 1.05, 8.48], [1.29, 10.37, 6.1], [7.69, 3.77, 9.72], [2.68, 6.73, 4.4], [4.02, 10.5, 7.85], [4.63, 9.53, 3.6], [6.5, 0.22, 6.4], [2.63, 2.44, 9.45], [3.19, 1.21, 1.92], [5.03, 4.46, 4.88], [10.68, 5.71, 1.51], [5.43, 2.75, 7.73], [0.73, 6.99, 9.44], [6.2, 5.52, 1.45], [10.45, 3.67, 8.05], [7.36, 8.37, 5.12]], "In": [[10.52, 2.55, 0.21], [6.99, 5.9, 7.23], [9.68, 8.97, 7.25], [8.18, 5.45, 3.75], [1.54, 10.22, 9.66], [4.46, 8.09, 6.72], [10.61, 5.94, 6.14], [8.45, 0.24, 4.06], [3.43, 1.6, 5.07], [7.26, 0.76, 0.6], [2.76, 4.39, 2.07], [8.25, 3.18, 6.06], [0.36, 2.56, 3.85], [3.07, 5.16, 7.57], [2.23, 8.24, 1.61]], "O": [[7.88, 7.43, 8.39], [9.6, 2.13, 7.32], [0.19, 3.87, 1.76], [6.82, 3.98, 8.05], [3.69, 5.25, 3.86], [5.78, 9.51, 2.12], [4.97, 2.75, 4.23], [5.75, 9.58, 7.66], [5.92, 10.35, 10.17], [8.1, 9.83, 6.08], [4.58, 4.78, 0.99], [7.26, 5.36, 10.64], [8.63, 9.93, 1.22], [6.84, 4.71, 5.31], [10.09, 6.43, 10.58], [7.31, 1.52, 5.22], [3.05, 0.75, 9.04], [0.6, 0.6, 0.52], [8.59, 9.98, 8.78], [9.61, 3.86, 4.52], [3.1, 10.28, 0.94], [3.4, 8.86, 8.7], [2.34, 6.06, 9.35], [9.09, 4.87, 7.1], [3.37, 8.15, 3.44], [6.81, 6.85, 2.55], [3.01, 6.76, 6.19], [6.52, 2.65, 10.53], [3.12, 9.94, 6.24], [7.22, 8.08, 0.03], [1.18, 8.42, 10.5], [0.92, 2.74, 9.19], [10.21, 0.83, 3.15], [0.04, 7.28, 7.79], [9.49, 4.02, 9.66], [2.85, 2.67, 0.56], [2.34, 2.59, 3.12], [4.87, 6.47, 8.24], [8.92, 7.05, 5.21], [5.82, 9.69, 4.97], [6.91, 1.39, 7.88], [1.4, 1.4, 5.46], [6.87, 4.17, 2.59], [8.82, 1.58, 10.22], [0.54, 10.3, 7.82], [4.14, 7.77, 0.52], [4.71, 1.24, 6.77], [4.21, 3.31, 9.08], [8.3, 8.92, 3.57], [9.54, 6.56, 2.62], [0.85, 6.62, 4.42], [0.0, 9.23, 5.35], [4.36, 3.92, 6.53], [0.43, 8.89, 2.51], [6.14, 7.2, 5.83], [3.56, 0.26, 3.5], [7.51, 1.34, 2.54], [1.73, 6.15, 1.69], [1.1, 4.5, 7.08], [4.97, 1.81, 1.6]]}}, "density": {"method": "The volume that VASP's r²SCAN+rVV10 gave after the learned potential's quench.", "known_error": "It was 4% from the measured density (root mean square) in 45 oxide glasses and dense films.", "g_per_cm3": 5.94}, "thermal_conductivity": {"method": "Calculated by the harmonic theory of Allen and Feldman, in r²SCAN+rVV10 without spin, by our plane-wave PAW DFT code. That relaxed the cell's atoms again at its volume, to 0.003 eV/Å, and found its force constants by perturbation theory, at 500 eV and Γ. They were interpolated to 4×4×4 wavevectors, with the long-ranged forces of the Born charges. A mode's diffusivity sums its couplings to the others by the heat flux, and we gave that sum's delta function a Gaussian's standard deviation of 1 meV, which is four spacings of the lower half of the modes. The modes have Bose–Einstein statistics, and the structure is frozen at every temperature. Anharmonicity, the long free paths of sound waves, any electrons' heat and a film's interfaces are left out.", "known_error": "It usually reads low, and it failed its check on films. For about 55 bulk oxide glasses at room temperature, it gave a median 0.8 of the measured value, and 0.65 to 1.1 for eight in ten. About a quarter of those were measured as diffusivities, which we multiplied by our own heat capacities. For 19 oxide and nitride films the median was 0.8 too, but that range was 0.5 to 1.6, and it predicted the changes between one laboratory's films no better than assuming none. In–Zn and In–Ga–Zn oxides read 0.45 to 0.75, and no oxide of Hf or Zr could be checked. Other temperatures are nearly unchecked, and the cold values can be much lower still, as Si₃N₄'s was at 100 K.", "cautions": ["Some of these results are doubtful; see the notes after them."], "at_300_k_w_per_m_k": 0.789, "along_x_y_and_z_at_300_k_w_per_m_k": [0.755, 0.83, 0.782], "by_temperature_w_per_m_k": {"100 K": 0.447, "150 K": 0.586, "200 K": 0.679, "250 K": 0.744, "300 K": 0.789, "400 K": 0.845, "500 K": 0.876, "600 K": 0.894}, "notes_on_the_results": {"cautions": ["In this cell, the Bragg reflections are near or over our limit for a glass, so there may be some crystalline order."]}}, "dielectric_response": {"method": "Perturbation theory in r²SCAN+rVV10 by our DFT code, on a shifted 2×2×2 mesh, with the ions' part from the harmonic modes at Γ. One soft mode can dominate that part in a cell.", "known_error": "These weren't themselves checked against measurements. In 356 oxide cells both constants were a median 2% above those of a method in VASP, whose static constant erred by about 25% against measured oxides. That one was 1.6 to 1.8 times too high for five of nine films with much La or Zr, and only 0.4 to 0.6 of the four highest measured constants, those of Nb₂O₅, SrTa₂O₆, LaLuO₃ and a bismuth borate.", "electronic_dielectric_constant": 3.94, "static_dielectric_constant": 14.1, "mean_born_charges_e": {"Ga": 2.95, "In": 3.27, "O": -2.04}}, "run_times": ["r²SCAN+rVV10 relaxation, perturbation theory with a field and Allen–Feldman sums in our DFT code (100 atoms): 592 s on 16 vCPUs (AMD EPYC)."]}